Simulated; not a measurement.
{"formula": "BaGeS2", "space_group": "P2_1/c", "property": "Seebeck coefficient against doping and temperature", "of": {"carriers": "electrons"}, "method": {"name": "Boltzmann equation at a constant relaxation time, on HSE06's bands with spin–orbit coupling, as our own script fitted them to its levels and r²SCAN's", "program": "The DFT code and BoltzTraP2 26.3.1", "known_error": "In our only tests with gaps over 1 eV in r²SCAN, on three oxides and TiCoSb, whose gaps reach 2.2 eV, it fell short of all 14 measured coefficients, typically by a third. Our checks add no k-points between the lines that a note describes, so a value can occasionally be off by several times what they show, above all where many bands cross near an edge, as in a supercell."}, "notes": ["Each mass is that of one parabolic band with as many electrons and the same conductivity or Seebeck coefficient.", "The values without an axis are for grains of all orientations side by side. In so low a symmetry the axes are the conductivity's principal ones, which are found anew at each doping and temperature.", "While one sign of carrier conducts, the coefficient depends on how the relaxation time changes with energy, and not on its length. The second set of values has scattering in proportion to the density of states, which in doped crystals missed measurements by more, nearly always falling short, and sometimes had the wrong sign.", "Doping only moves the Fermi level in the static crystal's bands, which is crude at 10²¹ per cm³. Phonon drag and polarons are left out, and whether the crystal can be so doped or so heated isn't calculated.", "The remaining notes are on the crystal's structure and ground state.", "The gap in r²SCAN+rVV10 is typically 20 to 30% too narrow, by our tests."], "caution": "Some of these results are doubtful; see the notes after them.", "values": {"net_doping_per_cm3": [1e+18, 1e+19, 1e+20, 1e+21], "seebeck_coefficient_microvolt_per_K": {"300 K": [-529, -333, -157, -71], "600 K": [-649, -452, -263, -115], "900 K": [-715, -517, -322, -146]}, "seebeck_coefficient_with_scattering_by_density_of_states_microvolt_per_K": {"300 K": [-478, -283, -111, -19], "600 K": [-567, -370, -180, -41], "900 K": [-624, -427, -233, -72]}, "seebeck_coefficient_by_axis_microvolt_per_K": {"best conducting": {"300 K": [-532, -336, -163, -79], "600 K": [-662, -465, -277, -118], "900 K": [-721, -523, -328, -141]}, "second": {"300 K": [-532, -336, -156, null], "600 K": [-643, -445, -256, null], "900 K": [-710, -512, -318, null]}, "third": {"300 K": [-515, -318, -136, -33], "600 K": [-605, -407, -217, -100], "900 K": [-695, -497, -307, -184]}}, "conductivity_over_relaxation_time_1e18_per_ohm_m_s": {"300 K": [0.025, 0.25, 2.6, 29], "600 K": [0.026, 0.26, 2.7, 27], "900 K": [0.025, 0.25, 2.5, 23]}, "conductivity_over_relaxation_time_by_axis_1e18_per_ohm_m_s": {"best conducting": {"300 K": [0.039, 0.39, 3.9, 55], "600 K": [0.043, 0.43, 4.4, 50], "900 K": [0.044, 0.44, 4.4, 43]}, "second": {"300 K": [0.026, 0.26, 2.7, null], "600 K": [0.026, 0.26, 2.6, null], "900 K": [0.025, 0.25, 2.4, null]}, "third": {"300 K": [0.011, 0.11, 1.1, 5.7], "600 K": [0.0094, 0.093, 0.88, 5.4], "900 K": [0.0076, 0.076, 0.73, 5.7]}}, "fermi_level_above_the_conduction_band_bottom_eV": {"300 K": [-0.09, -0.03, 0.05, 0.23], "600 K": [-0.24, -0.12, 0.01, 0.21], "900 K": [-0.43, -0.25, -0.06, 0.17]}, "conductivity_mass_in_electron_masses": {"300 K": [1.1, 1.1, 1.1, 0.96], "600 K": [1.1, 1.1, 1.1, 1.1], "900 K": [1.1, 1.1, 1.1, 1.2]}, "seebeck_mass_in_electron_masses": {"300 K": [1.3, 1.3, 1.4, 2.4], "600 K": [1.7, 1.7, 1.8, 2.1], "900 K": [1.9, 1.9, 1.9, 2.0]}, "highest_power_factor_over_relaxation_time_1e10_W_per_m_K2_s": {"300 K": 15, "600 K": 35, "900 K": 51}, "doping_at_that_power_factor_per_cm3": {"300 K": 1e+21, "600 K": 8e+20, "900 K": 9e+20}, "seebeck_coefficient_at_that_power_factor_microvolt_per_K": {"300 K": -71, "600 K": -126, "900 K": -157}, "with_a_coefficient_of_at_least_100_microvolt_per_K": {"highest_power_factor_over_relaxation_time_1e10_W_per_m_K2_s": {"300 K": 8.9}, "doping_at_that_power_factor_per_cm3": {"300 K": 3e+20}, "seebeck_coefficient_at_that_power_factor_microvolt_per_K": {"300 K": -100}}, "gap_of_these_bands_eV": 2.61}, "structure": {"cell": {"a": 5.904, "b": 11.855, "c": 6.196, "beta": 98.94}, "sites": [["Ba", "4e", 0.0835, 0.1156, 0.2594], ["Ge", "4e", 0.4335, 0.6381, 0.6931], ["S", "4e", 0.172, 0.124, 0.7716], ["S", "4e", 0.3894, 0.6706, 0.0699]], "relaxed_in": "r²SCAN+rVV10", "starting_structure": "a calculated one from the Open Quantum Materials Database"}, "ground_state": {"method": "r²SCAN+rVV10", "program": "dft", "energy_above_hull_meV_per_atom": 101, "magnetic_order": "none"}, "notes_on_the_results": {"notes": ["The bands are r²SCAN's, corrected by a fit to HSE06's own levels at 37 k-points. Near the edges the fit misses a point that is left out of it by about 3 meV, on average.", "The bands have a gap of 2.61 eV, against a gap of 2.19 eV in r²SCAN with spin–orbit coupling.", "Within 0.3 eV of their bottom, the conduction bands have minima at the zone-boundary point k = (0.5, 0, 0) (one valley), at a point near k = (0.1, 0, 0.38) (2 valleys, 0.19 eV higher) and at a point near k = (0.43, 0.25, −0.37) (2 valleys, 0.27 eV higher). Here k is in the reciprocal axes of the conventional cell. Valleys with a barrier of under 15 meV between them count as one. Where two bands cross, the interpolation can make the crossing look like a valley.", "The sums count the calculated bands' states within 1.2 eV of the band edges, with BoltzTraP2's limit on the Fermi function's argument (fd._FD_XMAX) set to 60. For the second set, our script finds the mean squared velocity at each energy in bins of 0.005 meV, on up to eight randomly shifted k-meshes.", "BoltzTraP2 interpolated the bands from 954 k-points that symmetry leaves distinct, and misses further points near the edges by about 1 meV. The crystal's lattice planes lie up to 11.9 Å apart, so each k-point near a band edge was put on a line of 16 across the zone, at right angles to those planes. As a check, the sums were repeated with lines of half as many, and with a Fourier series that is smoother from one line to the next, each time with other random shifts. That changes the given tables of Seebeck coefficients and conductivities by 4% or less, with a coefficient's size taken as at least 86 μV/K and at most 500. Any that it changes by over 5%, or doesn't give, is null, as is an axis's coefficient wherever its conductivity is. So is any mass or power factor that rests on one, or itself changes by over 10%, or whose best doping isn't settled.", "The highest power factor is sought among the dopings of 10¹⁷ to 10²¹ per cm³ that give the coefficient the carriers' own sign, and leave the Fermi level within 0.5 eV of the gap. At 300 K it is still rising at one of those limits. At 300 K its coefficient is under 100 μV/K in size, so the carriers' own conduction of heat would leave a poor thermoelectric."]}, "run_times": {"this_property": ["r²SCAN single point (16 atoms, 24 k-points): 15 s on 4 vCPUs (AMD EPYC).", "r²SCAN single point (16 atoms, 84 k-points): 10 s on 16 vCPUs (AMD EPYC).", "r²SCAN single point with band energies (16 atoms, 24 k-points, bands at 77 k-points): 16 s on 16 vCPUs (Intel Xeon).", "r²SCAN single point with band energies (16 atoms, 24 k-points, bands at 11 k-points): 16 s on 4 vCPUs (AMD EPYC).", "r²SCAN+SOC single point with band energies, 5 runs (16 atoms, 24 k-points): from 26 s (bands at 7 k-points) to 2.0 min (bands at 71 k-points) on 16 vCPUs (Intel Xeon), summing to 5.7 min.", "Gaussian-process model of a hybrid's correction to the bands, 3 runs: 1 s each on 4 vCPUs (AMD EPYC), summing to 3 s.", "HSE06+SOC single point with band energies, 3 runs (16 atoms, 12 k-points, light settings): from 71 s (bands at 9 k-points) to 2.1 min (bands at 12 k-points) on 32 vCPUs (Intel Xeon), summing to 5.3 min.", "r²SCAN+SOC single point with band energies, 8 runs (16 atoms, 24 k-points): from 65 s (bands at 95 k-points) to 4.1 min (bands at 96 k-points) on 16 vCPUs (Intel Xeon), summing to 17 min.", "BoltzTraP2, band interpolation and Boltzmann transport, 3 runs (16 atoms, 13 bands): from 10 s (513 irreducible k-points) to 19 s (954 irreducible k-points) on 4 vCPUs (AMD EPYC), summing to 45 s.", "BoltzTraP2, band interpolation and search for valleys (16 atoms, 13 bands, 195 irreducible k-points): 3 s on 4 vCPUs (AMD EPYC).", "Together these used 9.0 vCPU-hours."]}}